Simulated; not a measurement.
{"material": "amorphous Ge₄₃Sb₁₈Te₃₉", "family": "selector and phase-change alloys", "design": {"base": "Ge", "second": "Sb", "second_percent": 18, "third": "Te", "third_percent": 39, "fourth": null, "fourth_percent": 0}, "nominal_atomic_percent": {"Ge": 43.0, "Sb": 18.0, "Te": 39.0}, "method": "A learned potential (a NEP) cooled 6 melts of about 100 atoms (starting temperature 1200 K) at 0.7 K/ps, under 0.3 GPa, and another, PET-MAD, annealed them. r²SCAN+rVV10 then relaxed each glass's atoms and volume at 0 K. The melts were cooled under a load, which was chosen to bring six trial glasses near their measured densities. So fast a quench leaves more disorder than a real glass has, and the composition may really crystallise or unmix. The cells were relaxed in r²SCAN+rVV10 at one k-point, without spin, first by VASP and then more tightly by our DFT code, which moved a cell's atoms by up to 0.30 Å. The density, the neighbours, the spectrum and HSE06's levels are our DFT code's, of the cells as it left them. The moduli, the formation energy and any dielectric constant are VASP's, of the cells as VASP had left them. A cell counts as relaxed if no force is over 0.15 eV/Å. A learned potential proposes how the ions follow a strain or a field, and directions in which it slides are pinned. That can leave one cell's modulus a fifth too high. The moduli are Voigt's averages, an upper bound. Neighbours are counted within 0.4 Å of the sum of their covalent radii but not across four-membered rings, and their means are over the atoms. The mean bond length averages each kind of bond's median. The formation energy is from the elements' crystals and molecules, whose runs had their own cutoff and k-meshes, with no correction. The electrons' responses are plain r²SCAN's. The spectrum is our DFT code's, of independent electrons on a 2×2×2 mesh, with the empty bands raised by HSE06's shift. Tauc's line is fitted where α is 100,000 to 400,000 per cm. The index is at 1550 nm, from that spectrum alone. The index leaves out the defects' absorption, below the Tauc gap or under 0.25 eV in r²SCAN. A nearly gapless cell's index can be a fifth from the others'. In plain r²SCAN the mean gap of the cells is 0.36 eV at Γ, but 0.10 eV on the spectrum's mesh, so a gap at Γ can overstate a cell's band gap.", "check_against_measurements": {"summary": "Against measurements on chalcogenide films and glasses, this method's mean error, and its root-mean-square error in a change, were: density 3% low and 4% (32 cases, and 1 with no value); Young's modulus 14% low and 20% (32 cases); index 7% high and 11% (18 cases); dielectric constant κ 4% high and 24% (8 cases, and 2 with no value); Tauc gap 22% low and 29% (27 cases). Over amorphous materials of all sorts, they were 1% high and 2% for 50 bond lengths, and 1% high and 13% for 53 coordination numbers. Between like materials the Tauc gap did no better than predicting no change. There were too few cases to judge dielectric constant κ. No formation energy or thermal conductivity was compared. The check didn't have our DFT code's relaxation, spectra and levels, so the errors with those are untested.", "properties": {"density": {"bar": "met", "least_change_taken_as_resolved": "10%"}, "Young's modulus": {"bar": "missed, with an error in a change of 20%, against a bar of 13% and 44% for predicting no change", "least_change_taken_as_resolved": "22%"}, "refractive index": {"bar": "missed, with an error in a change of 11%, against a bar of 3.5% and 22% for predicting no change", "least_change_taken_as_resolved": "13%"}, "mean bond length": {"bar": "missed, with an error in a change of 2.7% among films, against a bar of 2% and 22% for predicting no change", "least_change_taken_as_resolved": "4%"}, "mean coordination number": {"bar": "missed, with an error in a change of 13% (15% among films), against a bar of 10% and 69% for predicting no change", "least_change_taken_as_resolved": "17%"}}, "failed": {"Tauc gap, between like materials": "an error in a change of 29%, against a bar of 9% and 24% for predicting no change"}}, "density_g_per_cm3": {"mean": 5.679, "standard_error": 0.03, "cells": 6}, "youngs_modulus_gpa": null, "refractive_index": {"mean": 5.146, "standard_error": 0.072, "cells": 6}, "tauc_gap_ev": {"mean": 0.306, "standard_error": 0.042, "cells": 6}, "mean_coordination": {"mean": 3.117, "standard_error": 0.027, "cells": 6}, "mean_bond_length_angstrom": {"mean": 2.692, "standard_error": 0.008, "cells": 6}, "formation_energy_ev_per_atom": {"mean": 0.085, "standard_error": 0.002, "cells": 6}, "reuss_lower_bound_on_youngs_modulus_gpa": null, "neighbours": {"Ge": {"Ge": {"number": 1.419, "median_distance_angstrom": 2.502}, "Sb": {"number": 0.566, "median_distance_angstrom": 2.701}, "Te": {"number": 1.748, "median_distance_angstrom": 2.698}}, "Sb": {"Ge": {"number": 1.352, "median_distance_angstrom": 2.701}, "Sb": {"number": 0.87, "median_distance_angstrom": 2.931}, "Te": {"number": 1.0, "median_distance_angstrom": 2.874}}, "Te": {"Ge": {"number": 1.927, "median_distance_angstrom": 2.698}, "Sb": {"number": 0.462, "median_distance_angstrom": 2.874}}}, "spectrum": {"note": "Near and below the gap it includes the defect states that so fast a quench leaves. There one cell's transition can dominate, and so coarse a mesh can exaggerate it. Points that those lowest transitions dominate are left out.", "photon_energy_ev": [0.8, 1.3, 1.8, 2.3, 2.8, 3.3], "epsilon_2": [12.465, 15.806, 18.799, 19.528, 19.492, 18.226]}, "each_cells_hse06_gap_between_levels_at_gamma_ev": [0.478, 0.478, 0.579, 0.41, 0.653, 0.547], "hse06_shift_of_the_spectrum_ev": 0.218, "each_cells_refractive_index": [5.164, 5.267, 5.169, 5.25, 4.812, 5.233], "notes_on_the_results": {"why_null": "Values of youngs_modulus_gpa and reuss_lower_bound_on_youngs_modulus_gpa that aren't known to be sound are left out.", "remarks": ["Cell 1 gave no response to a field. As VASP had left it, its gap in r²SCAN is under 0.25 eV, which is too narrow for a finite field.", "Cell 2 gave no response to a field. As VASP had left it, its gap in r²SCAN is under 0.25 eV, which is too narrow for a finite field.", "Cell 3 gave no response to a field. The electrons didn't reach self-consistency.", "Cell 4 gave no response to a field. As VASP had left it, its gap in r²SCAN is under 0.25 eV, which is too narrow for a finite field.", "HSE06's highest filled and lowest empty levels at Γ may be a defect's.", "HSE06's shift is how much further apart it puts the six levels on each side of the gap, on average, than r²SCAN does.", "Tauc's line is fitted to the cells' mean r²SCAN spectrum of independent electrons, raised by HSE06's shift, where α is 100,000 to 400,000 cm⁻¹.", "The cells that have a spectrum have a mean density of 5.679 g/cm³.", "These cells' mean spectrum absorbs at the index's wavelength (α is about 100,000 cm⁻¹), so that figure is the real part."]}, "run_times": ["melt and quench on a learned NEP in LAMMPS, and an anneal on PET-MAD-S 1.6, 6 runs (100 atoms): 1,069 to 1,097 s each on 4 vCPUs (AMD EPYC).", "r²SCAN+rVV10 relaxation in our DFT code, 6 runs (100 atoms): 68 to 133 s each on 8 vCPUs (AMD EPYC, Intel Xeon).", "r²SCAN optical spectrum and HSE06 levels in our DFT code, 6 runs (100 atoms): 110 to 172 s each on 16 vCPUs (AMD EPYC, Intel Xeon)."]}